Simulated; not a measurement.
{"step": "Si–O + NH₃ → Si–NH₂ + H–O", "site": "one of the stack's own Si–O bonds", "place": "2.1 Å into the amorphous SiO₂ from interface 1, amorphous InGaZnO₄ under amorphous SiO₂", "stack": "amorphous SiO₂ on amorphous InGaZnO₄ (model 2)", "series": ["the reactions of one bond (at Si168–O207, one of the stack's own Si–O bonds) in a stack of amorphous SiO₂ on amorphous InGaZnO₄ (model 2), by the reagent", "the step X–Y + NH₃ → X–NH₂ + H–Y (X and Y are the bond's own atoms), at the bonds of one interface in a stack of amorphous SiO₂ on amorphous InGaZnO₄ (model 2), at interface 1, amorphous InGaZnO₄ under amorphous SiO₂"], "model": "The clean cell has 245 atoms and is 11.0 × 11.0 Å in the plane. It repeats 14 Å of amorphous InGaZnO₄ and 13 Å of amorphous SiO₂, with no vacuum. The periodic stack has 14 Å of amorphous InGaZnO₄ and 13 Å of amorphous SiO₂, with two abrupt interfaces and no hydrogen. Both glasses were melted and quenched together, with walls to keep their cations from mixing, on the learned potential NEP89, and then annealed on the learned potential PET-MAD, while a restraint kept the layers from polarising along the normal. This one was chosen from 8 that r²SCAN relaxed, by their energies, gaps, built-in fields and odd coordinations. r²SCAN aged it by keeping whichever of 280 local disturbances lowered it, and relaxed its atoms and its period at a fixed area. It is one model of many possible local structures.", "method": "Plane-wave PAW DFT in our DFT code, with waves that fade out about a cutoff of 510 eV and end at 561, the one k-point (¼, ¼, ¼) and 0.01 eV of Gaussian smearing. A model of springs sketched routes for this step, with its possible partners and the sides from which they meet. A learned potential followed those, and proposed 2 routes. The meta-GGA r²SCAN took a single point at each one's top, and relaxed the ends of the lowest 1, with all atoms free in a fixed lattice. It ran a climbing-image nudged elastic band of five inner images on 1 of them. The screened hybrid HSE06 then relaxed that route's ends and band again. The values in the double range-separated hybrid HISS are single points on HSE06's structures. The values in r²SCAN+rVV10 and the GGA RPBE are single points on r²SCAN's structures. The periodic images of each stage's fitted dipole are removed by this study's own model of layered dielectrics. Every functional's start, top and end were solved with a search for lower electronic states. This is one step at one site of one model, and another mechanism can be lower. The energies have no vibrations, tunnelling or temperature.", "known_errors": "Against 10 measured activation energies of H₂'s reaction with dangling bonds and of the H's loss, with zero-point terms, HSE06 was 0.35 eV off on average (16% of their size). That missed our marks, but beat predicting no change between like cases. The others' mean misses were: HISS 0.36 eV (17%), r²SCAN 0.39 eV (18%). At the Si and Ge of a channel, its barriers counted from H₂ in the gas were on average 0.33 eV too low (21%), and its energies to free an H atom 0.48 eV too high (18%). Some of the measured barriers count from H₂ dissolved in the oxide, which could move that first error by 0.1 eV (6%) either way. Those are all in Si, SiGe, SiC or SiO₂, and no other material's, passivant's or step's energy was checked. In 162 cases drawn at random, a wider search from another seed found a top over 0.1 eV lower in r²SCAN for 11, by up to 1.05 eV (65% of its barrier). In 124 cases, VASP's r²SCAN barrier on the same structures differed by 0.01 eV on average (0.9%).", "notes": ["In HSE06 and r²SCAN an atom over 5 Å away moves by over 0.4 Å between the ends, so the energies may include a change in the stack itself."], "conventions": "The reaction energy is the end's less the start's. Each is this route's own local minimum, with the reactants or the products side by side, and their lowest form can lie well under it. Atoms keep their numbers in the clean stack, but for added ones and the site's own H, which follow those, and z runs across the layers. Each near atom is given in one periodic image, so a bond may cross the cell's edge. An IAO charge is an atom's charge in our DFT code's intrinsic atomic orbitals.", "bonds_in_HSE06": {"broken": ["In28–O207", "In34–O192", "In36–O87", "Si168–O207", "N246–H249"], "formed": ["In36–O192", "Si168–N246", "O207–H249"]}, "barrier_eV": {"HSE06": 1.86, "HISS": 1.96, "r²SCAN": 1.91, "r²SCAN+rVV10": 1.92, "RPBE": 1.8}, "reverse_barrier_eV": {"HSE06": 1.24, "HISS": 1.28, "r²SCAN": 1.26, "r²SCAN+rVV10": 1.28, "RPBE": 1.23}, "reaction_energy_eV": {"HSE06": 0.62, "HISS": 0.68, "r²SCAN": 0.65, "r²SCAN+rVV10": 0.64, "RPBE": 0.57}, "eV over the neutral site alone and NH₃ in the gas": {"start": {"HSE06": 0.2, "HISS": 0.15, "r²SCAN": -0.09, "r²SCAN+rVV10": -0.37, "RPBE": 0.73}, "top": {"HSE06": 2.06, "HISS": 2.12, "r²SCAN": 1.82, "r²SCAN+rVV10": 1.55, "RPBE": 2.53}, "end": {"HSE06": 0.82, "HISS": 0.83, "r²SCAN": 0.56, "r²SCAN+rVV10": 0.27, "RPBE": 1.3}}, "agreement_of_the_functionals": {"spread_of_the_barrier": "0.16 eV, or 9% of HSE06's barrier", "all_give_the_reaction_energy_one_sign": true}, "paths": {"HSE06": {"distance_along_it_angstrom": [0.0, 1.77, 3.64, 5.75, 7.51, 9.03, 10.61], "uncorrected_energy_eV": [0.0, 0.43, 0.74, 1.18, 1.86, 0.88, 0.62], "lengths_angstrom": {"In28–O207": [2.31, 2.2, 2.16, 2.04, 2.24, 2.38, 2.88], "In34–O192": [2.37, 2.36, 2.49, 2.71, 2.74, 2.89, 3.11], "In36–O87": [2.36, 2.42, 2.53, 2.57, 2.62, 2.62, 2.74], "In36–O192": [3.01, 3.0, 2.75, 2.62, 2.64, 2.47, 2.35], "Si168–O207": [1.72, 1.75, 1.86, 2.82, 3.09, 3.09, 3.08], "Si168–N246": [3.18, 2.92, 2.1, 1.89, 1.78, 1.79, 1.79], "O207–H249": [2.94, 3.09, 2.54, 2.04, 1.03, 0.97, 0.97], "N246–H249": [1.01, 1.01, 1.01, 1.01, 1.45, 2.5, 3.12]}}, "r²SCAN": {"distance_along_it_angstrom": [0.0, 1.95, 3.6, 5.92, 7.66, 9.21, 10.72], "uncorrected_energy_eV": [0.0, 0.34, 0.78, 1.21, 1.91, 0.9, 0.65], "lengths_angstrom": {"In28–O207": [2.31, 2.23, 2.18, 2.05, 2.25, 2.39, 2.85], "In34–O192": [2.37, 2.55, 2.64, 2.87, 2.88, 2.94, 3.13], "In36–O87": [2.35, 2.41, 2.52, 2.57, 2.62, 2.6, 2.71], "In36–O192": [3.01, 2.78, 2.61, 2.48, 2.51, 2.44, 2.34], "Si168–O207": [1.72, 1.74, 1.82, 2.81, 3.09, 3.11, 3.1], "Si168–N246": [3.19, 3.03, 2.28, 1.9, 1.79, 1.79, 1.79], "O207–H249": [2.96, 3.19, 2.68, 2.1, 1.06, 0.98, 0.98], "N246–H249": [1.02, 1.01, 1.01, 1.01, 1.42, 2.56, 3.12]}}}, "hydrogen's_vibrations_in_r²SCAN": {"moving_atoms_with_all_others_held": ["H249"], "harmonic_modes_per_cm": {"start": [970, 1192, 3401], "top": [868, 1452, 2115], "end": [689, 998, 3369]}, "note": "The top's unstable mode needs atoms that are held here, so it isn't among these, and the top's zero-point term keeps a mode too many.", "zero_point_energy_to_add_eV": {"barrier": {"H": -0.07, "D": -0.05}, "reverse_barrier": {"H": -0.039, "D": -0.027}, "reaction_energy": {"H": -0.032, "D": -0.022}}}, "rates": {"about": "Estimates as (kT/h) exp(−barrier/kT), with any zero-point term above, and with no entropy or tunnelling. They are for atoms that already lie as at that end, so the supply of a reactant isn't in them. A barrier under 0.15 eV has none, nor has a path with no top between its ends, or an end that is held or that lies over a dip. The isotope ratio is from the harmonic partition functions of the modes above. An error of 0.1 eV is a factor of 18 at 125 °C, and of 6 at 400 °C.", "forward at 125 °C": {"log10_per_second": {"HSE06": -9.7, "HISS": -11.0, "r²SCAN": -10.4, "r²SCAN+rVV10": -10.5, "RPBE": -9.0}, "spread_in_decades": 2.0, "rate_over_that_with_D_for_every_moving_H": 1.8}, "forward at 400 °C": {"log10_per_second": {"HSE06": -0.3, "HISS": -1.0, "r²SCAN": -0.6, "r²SCAN+rVV10": -0.7, "RPBE": 0.2}, "spread_in_decades": 1.2, "rate_over_that_with_D_for_every_moving_H": 1.4}, "reverse at 125 °C": {"log10_per_second": {"HSE06": -2.3, "HISS": -2.8, "r²SCAN": -2.5, "r²SCAN+rVV10": -2.8, "RPBE": -2.2}, "spread_in_decades": 0.6, "rate_over_that_with_D_for_every_moving_H": 1.5}, "reverse at 400 °C": {"log10_per_second": {"HSE06": 4.2, "HISS": 3.9, "r²SCAN": 4.0, "r²SCAN+rVV10": 3.9, "RPBE": 4.2}, "spread_in_decades": 0.3, "rate_over_that_with_D_for_every_moving_H": 1.3}}, "electrons_in_HSE06": {"gap of amorphous InGaZnO₄, eV": 2.62, "start": {"iao_charges": {"N246": -0.75, "H247": 0.32, "H248": 0.32, "H249": 0.32, "Si168": 1.8, "O207": -0.87}}, "top": {"iao_charges": {"N246": -0.9, "H247": 0.33, "H248": 0.33, "H249": 0.35, "Si168": 1.74, "O207": -0.81}}, "end": {"iao_charges": {"N246": -0.85, "H247": 0.34, "H248": 0.32, "H249": 0.39, "Si168": 1.74, "O207": -0.83}}}, "ends_in_HSE06": {"start": [{"atom": "N246", "bonds_angstrom": {"H249": 1.013, "H247": 1.013, "H248": 1.017, "In28": 2.291}, "bond_angles_degrees": [106.4, 106.5, 107.7, 108.9, 112.8, 114.0]}, {"atom": "H247", "bonds_angstrom": {"N246": 1.013}}, {"atom": "H248", "bonds_angstrom": {"N246": 1.017}}, {"atom": "H249", "bonds_angstrom": {"N246": 1.013}}, {"atom": "Si168", "bonds_angstrom": {"O134": 1.583, "O218": 1.589, "O193": 1.607, "O207": 1.722}, "bond_angles_degrees": [102.7, 103.5, 105.5, 114.1, 115.2, 115.6]}, {"atom": "O207", "bonds_angstrom": {"Si153": 1.659, "Si168": 1.722, "In28": 2.307}, "bond_angles_degrees": [112.0, 113.7, 128.4]}], "end": [{"atom": "N246", "bonds_angstrom": {"H248": 1.016, "H247": 1.018, "Si168": 1.79, "In28": 2.169}, "bond_angles_degrees": [102.2, 106.2, 106.3, 111.1, 112.3, 117.5]}, {"atom": "H247", "bonds_angstrom": {"N246": 1.018}}, {"atom": "H248", "bonds_angstrom": {"N246": 1.016}}, {"atom": "H249", "bonds_angstrom": {"O207": 0.972}}, {"atom": "Si168", "bonds_angstrom": {"O134": 1.576, "O193": 1.607, "O218": 1.612, "N246": 1.79}, "bond_angles_degrees": [101.1, 106.5, 108.3, 109.0, 111.7, 119.4]}, {"atom": "O207", "bonds_angstrom": {"H249": 0.972, "Si153": 1.617}, "bond_angles_degrees": [120.9]}]}, "near_atoms_in_HSE06_angstrom": {"start": {"H249": [-2.07, 1.34, 0.71], "O207": [0.24, -0.29, -0.06], "N246": [-2.26, 0.82, -0.13], "H248": [-2.44, -0.15, 0.12], "Si153": [0.91, 0.53, 1.21], "In28": [-0.62, 1.07, -1.71], "Si168": [-0.51, -1.84, -0.05], "H247": [-3.12, 1.18, -0.52], "O182": [-0.17, 0.66, 2.38], "O218": [0.43, -2.78, -0.92], "O193": [-0.56, -2.22, 1.51], "O120": [-1.22, -0.65, -2.69], "O195": [1.33, 2.02, 0.76], "O180": [-1.52, 2.94, -1.3], "O185": [2.15, -0.3, 1.75], "O241": [1.35, 2.22, -1.76], "O134": [-2.04, -1.86, -0.47], "Si154": [1.91, -3.2, -1.44], "O136": [2.88, -3.04, -0.13], "O116": [-2.36, -0.98, 3.05], "Si143": [-1.73, -2.4, 2.6], "O118": [-1.37, 3.43, 1.4], "Si151": [-1.19, 3.97, -0.11], "In36": [-2.83, -1.96, -2.32], "O102": [4.25, -1.69, 1.82], "Si156": [4.23, -2.27, 0.31], "O177": [4.49, -1.08, -0.73], "O204": [-5.05, 0.95, -0.42], "O95": [-4.26, 2.0, 2.0], "O233": [-4.45, -0.58, -2.51], "O192": [-1.31, -4.56, -2.49], "Si164": [-5.45, 1.76, 0.94], "Si157": [5.32, 0.0, -1.6], "O87": [-3.64, -3.94, -1.33], "In34": [0.63, -5.4, -3.54]}, "top, those over 0.1 Å from the start": {"H249": [0.0, 0.0, 0.0], "O207": [0.96, 0.34, -0.2], "N246": [-1.42, -0.25, 0.1], "H248": [-1.55, 0.0, 1.08], "Si153": [1.35, 1.1, 1.21], "In28": [-0.28, 1.14, -1.88], "Si168": [-1.08, -1.98, -0.12], "H247": [-2.25, 0.05, -0.39], "O182": [0.19, 0.75, 2.28], "O218": [0.19, -2.24, -1.07], "O193": [-0.75, -2.45, 1.38], "O120": [-1.41, -0.52, -2.63], "O195": [1.39, 2.67, 0.89], "O180": [-1.6, 2.6, -1.15], "O185": [2.73, 0.59, 1.75], "O241": [1.43, 2.5, -1.77], "O134": [-2.47, -2.54, -0.59], "Si154": [1.59, -2.98, -1.5], "O136": [2.54, -2.8, -0.19], "O116": [-2.36, -0.99, 2.95], "Si143": [-1.8, -2.47, 2.58], "O118": [-1.32, 3.54, 1.4], "Si151": [-1.33, 3.88, -0.17], "In36": [-2.9, -2.09, -2.47], "O102": [3.85, -1.77, 1.83], "Si156": [3.99, -2.34, 0.32], "O177": [4.64, -1.25, -0.69], "O204": [-4.79, 0.81, -0.47], "O95": [-4.16, 2.34, 1.82], "O233": [-4.55, -0.75, -2.65], "O192": [-1.7, -4.44, -2.47], "Si164": [-5.27, 1.57, 0.9], "Si157": [5.38, -0.1, -1.58], "O87": [-4.13, -4.15, -1.43]}, "end, those over 0.1 Å from the start": {"H249": [1.69, -0.95, 0.04], "O207": [1.45, -0.01, -0.02], "N246": [-1.26, 0.06, -0.06], "H248": [-0.94, 0.4, 0.84], "Si153": [1.45, 0.93, 1.29], "In28": [-0.51, 1.06, -1.83], "Si168": [-1.1, -1.72, -0.21], "H247": [-2.26, 0.26, -0.1], "O182": [0.3, 0.49, 2.35], "O218": [0.09, -2.12, -1.22], "O193": [-0.75, -2.27, 1.25], "O120": [-1.54, -0.52, -2.79], "O195": [1.09, 2.4, 0.78], "O180": [-1.77, 2.66, -1.16], "O185": [2.84, 0.95, 2.04], "O241": [1.29, 2.28, -1.8], "O134": [-2.58, -2.13, -0.56], "Si154": [1.47, -2.91, -1.61], "O136": [2.4, -2.57, -0.29], "O116": [-2.38, -1.02, 2.94], "Si143": [-1.78, -2.45, 2.47], "O118": [-1.38, 3.58, 1.38], "Si151": [-1.41, 3.91, -0.18], "In36": [-2.93, -2.1, -2.51], "O102": [3.61, -1.58, 1.75], "Si156": [3.88, -2.25, 0.3], "O177": [4.66, -1.27, -0.71], "O204": [-4.76, 0.79, -0.51], "O95": [-4.12, 2.3, 1.81], "O233": [-4.61, -0.75, -2.73], "O192": [-1.93, -4.22, -2.39], "Si164": [-5.22, 1.53, 0.88], "Si157": [5.37, -0.11, -1.61], "O87": [-4.26, -4.11, -1.21]}}, "run_times": ["r²SCAN relaxation in our DFT code (245 atoms): 64 s on 16 vCPUs (AMD EPYC).", "r²SCAN single point with a search for lower states in our DFT code, 4 runs (245 to 249 atoms): 114 to 126 s each on 16 vCPUs (AMD EPYC).", "sketches of the reaction's routes from a model of springs: 3 s on 2 vCPUs (AMD EPYC).", "searches for saddles and their ends with a learned potential, and not DFT (249 atoms): 109 s on one shared H100.", "r²SCAN single point in our DFT code, 2 runs (249 atoms): 39 to 40 s each on 16 vCPUs (AMD EPYC).", "r²SCAN relaxation of a reaction's end in our DFT code, 2 runs (249 atoms): 74 to 95 s each on 16 vCPUs (AMD EPYC).", "r²SCAN elastic band in our DFT code (249 atoms): 799 s on 16 vCPUs (AMD EPYC).", "HSE06 relaxation in our DFT code (245 atoms): 499 s on 16 vCPUs (AMD EPYC).", "HSE06 single point with a search for lower states in our DFT code, 3 runs (245 to 249 atoms): 36 to 40 s each on one H200.", "HSE06 relaxation of a reaction's end in our DFT code, 2 runs (249 atoms): 303 to 316 s each on 16 vCPUs (AMD EPYC).", "HSE06 elastic band in our DFT code (249 atoms): 2,593 s on 32 vCPUs (AMD EPYC).", "HSE06 single point with a search for lower states in our DFT code (249 atoms): 39 s on one H100.", "HISS single point with a search for lower states in our DFT code (249 atoms): 68 s on one H100.", "HISS single point with a search for lower states in our DFT code, 3 runs (245 to 249 atoms): 61 to 74 s each on one H200.", "RPBE single point with a search for lower states in our DFT code, 4 runs (245 to 249 atoms): 69 to 107 s each on 16 vCPUs (AMD EPYC).", "r²SCAN+rVV10 single point with a search for lower states in our DFT code, 4 runs (245 to 249 atoms): 100 to 117 s each on 16 vCPUs (AMD EPYC).", "r²SCAN displacements of hydrogen in our DFT code, 3 runs (249 atoms): 134 to 167 s each on 16 vCPUs (AMD EPYC)."]}